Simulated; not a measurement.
{"formula": "Co3Ni", "space_group": "P4/mmm", "property": "optical response and colour of a metal", "method": {"name": "r²SCAN", "program": "dft", "known_error": "In our tests on 21 metals, its reflectance near 633 nm missed the measured one by 4 percentage points in the median, but by 19 to 28 in copper, TiN and AuAl₂, and in an earlier test by 38 in VN."}, "notes": ["The spectrum is that of independent particles, without local fields or spin–orbit coupling. The free electrons' damping isn't calculated, but taken as 0.1 eV. The transitions between bands are smeared by 0.1 eV, and their lifetimes, which would smooth peaks and dips, are left out.", "A reflectance is a flat surface's at normal incidence, and the colour is that of its mirror reflection in daylight. They and ε are means over polarisations. The film is free-standing and has that mean ε, and the sunlight is AM1.5G. The sphere is far smaller than the wavelength, and a value for a range is a mean over photon energy. The dip is the lowest clear local minimum from 390 to 750 nm, and its place is only rough.", "These are the figures of the magnetic order that is given, and can change much with that order. The plasma energy and colour can be far off if the moments are false.", "The lowest plasmon is taken as the first energy at which ε₁ rises through zero with an ε₂ under 2, or under 5 if that zero is sharp. The strongest peak of energy loss can lie far higher. Over 8 eV ε₁ often grazes zero, so the plasmon can be many eV wide, and another zero could have counted. Its energy hasn't been tested against measurement.", "The remaining notes are on the crystal's structure and ground state.", "r²SCAN puts the magnetic metals Cr, Fe and Co too low in energy beside many of their compounds, so one that has been made can seem unstable, most of all where that element is among its competing phases.", "r²SCAN can give a metal moments that are too large, or that the real one lacks, and can choose the wrong order."], "caution": "The crystal's structure or ground state is in some doubt; see the notes after the results.", "values": {"unscreened_plasma_energy_of_free_electrons_eV": 7.29, "least_unscreened_plasma_energy_over_polarisations_eV": 7.14, "polarisation_of_plasmon_and_onset": "none, as they are those of the mean ε", "lowest_plasmon_eV": 11.91, "interband_onset_eV": null, "reflectance_percent": {"450 nm": 61, "550 nm": 61, "633 nm": 66, "650 nm": 67}, "permittivity_at_633_nm": {"ε1": -11, "ε2": 19}, "dip_in_reflectance": {"wavelength_nm": 500, "reflectance_percent": 59}, "interband_ε2": {"0.5 eV": 74, "0.75 eV": 58, "1 eV": 31, "1.25 eV": 22, "1.5 eV": 23, "2 eV": 18, "3 eV": 16, "5 eV": 4.0}, "plasmonic_quality_−ε1/ε2_at_633_nm": 0.55, "colour_CIELAB": {"L*": 83, "a*": 3, "b*": 1, "C*": 3}, "sunlight_absorbed_by_an_opaque_piece_percent": 28, "daylight_through_a_10_nm_film_percent": 22, "width_of_hyperbolic_range_eV": 0.0, "absorption_of_a_small_sphere_in_water_um2_per_um3": {"400 to 700 nm": 14, "700 to 1350 nm": 3.5}, "mean_interband_ε2_from_800_to_2500_nm": 40}, "structure": {"cell": {"a": 2.469, "c": 7.039}, "sites": [["Co", "1a", 0, 0, 0], ["Co", "2h", 0.5, 0.5, 0.2487], ["Ni", "1b", 0, 0, 0.5]], "relaxed_in": "r²SCAN", "starting_structure": "a calculated one from the Alexandria database"}, "ground_state": {"method": "r²SCAN", "program": "dft", "energy_above_hull_meV_per_atom": 27, "magnetic_order": "ferromagnetic"}, "notes_on_the_results": {"notes": ["The free electrons' plasma energy is 7.29 eV (7.4 across c and 7.1 along c). With the transitions between bands, the lowest plasmon lies at 11.91 eV, where the mean ε₁ rises through zero and ε₂, with the free electrons' part, is 1.8.", "Up to 8 eV, the mean ε₂ of the transitions between bands has a local peak of 6.0 at 7.1 eV. It is already over 1 at 0.3 eV, the lowest energy that is looked at, so no onset is given. A clear window, in which it stays under 1 just above the plasmon, is looked for only where the plasmon lies under 5 eV.", "At 633 nm, depending on the polarisation, it reflects 65% across c and 67% along c, a contrast of 2 points.", "The absorption of a small sphere of it in water has no strong, clear peak between 0.5 and 5 eV, but rises to 133 μm² per μm³ by 5 eV. The sphere's plasmon needs ε₁ near −3.5 and a small ε₂.", "The remaining notes are on the crystal's structure and ground state.", "The crystal lies 27 meV per atom above another structure of this formula, one from the Materials Project in space group P6_3/mmc."]}, "run_times": {"this_property": ["r²SCAN single point with independent-particle optics (4 atoms, 4,800 k-points, 2,400-point k-mesh for the optics, 76 bands, k·p interpolation between the k-points, spin-polarised): 4.5 min on 4 vCPUs (Intel Xeon)."]}}